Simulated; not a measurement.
{"formula": "Mg2Cu3Si", "space_group": "P6_3/mmc", "property": "electron–phonon coupling and superconductivity", "method": {"name": "Harmonic phonons and their coupling to the electrons by linear response in r²SCAN, without spin–orbit coupling, and then the isotropic Eliashberg equations, with an assumed μ* of 0.13, the conventional value (arXiv:cond-mat/9604124), which we take at the phonons' root mean square energy", "program": "dft", "known_error": "In our tests on 39 superconductors it gave 0.3 to 5.5 times the measured transition temperature, and typically 1.3 times, on 20 its λ was typically 1.5 times the value inferred from experiment, and a few metals that hardly superconduct, or don't, got transitions of up to 12 K."}, "notes": ["The mesh of phonons stands for a supercell 15 Å wide. The electrons' smearing of 0.4 eV, with which the phonons were calculated, can hide a weak charge-density wave. For the sums over the Fermi surface, the phonons and their coupling were interpolated onto a much denser mesh.", "With an eighth of the points on the mesh for the Fermi surface, λ comes out within 1%. The full mesh's density of states is within 3% of the converged one. The phonons' own mesh wasn't refined. At q = (0.5, 0, 0) and q = (0.5, 0, 0.5) in the reciprocal axes of the cell that is given, where a distortion would double the primitive cell, the phonons are merely interpolated, so an instability there could be missed.", "A transition temperature of zero means that none was found down to 0.1 K."], "structure": {"cell": {"a": 4.977, "c": 7.821}, "sites": [["Mg", "4f", "1/3", "2/3", 0.0607], ["Cu", "6h", 0.8316, 0.6632, 0.25], ["Si", "2a", 0, 0, 0]], "relaxed_in": "r²SCAN", "starting_structure": "a calculated one from the Materials Project"}, "values": {"electron_phonon_coupling_lambda": 0.2, "lambda_by_the_element_that_moves": {"Mg": 0.07, "Cu": 0.09, "Si": 0.04}, "three_lowest_branches_share_of_lambda_percent": 10, "most_strongly_coupled_share_of_the_zone_that_gives_half_of_lambda_percent": 46, "superconducting_temperature_K": 0.0, "superconducting_temperature_at_other_mu_star_K": {"0.10": 0, "0.16": 0}, "superconducting_temperature_anisotropic_K": 0.0, "sommerfeld_coefficient_with_phonon_enhancement_mJ_per_K2_per_mol_of_formula_units": 3.6, "states_of_both_spins_at_fermi_level_per_eV_per_atom": 0.21, "plasma_energy_eV": 5.4, "root_mean_square_fermi_speed_1e6_m_per_s": 0.87, "coupling_weighted_logarithmic_mean_phonon_energy_meV": 24, "coupling_weighted_root_mean_square_phonon_energy_meV": 27, "lambda_times_mean_square_phonon_energy_meV2": 150, "phonon_energy_below_which_half_of_lambda_lies_meV": 26, "highest_phonon_energy_meV": 46}, "ground_state": {"method": "r²SCAN", "program": "dft", "energy_above_hull_meV_per_atom": 0, "magnetic_order": "none"}, "run_times": {"this_property": ["r²SCAN single point, 2 runs (12 atoms): 6 s (75 k-points) and 16 s (700 k-points) on 4 vCPUs (Intel Xeon 6975P-C).", "r²SCAN relaxation (12 atoms, 320 k-points, 5 steps): 3 s on one H100 GPU.", "r²SCAN DFPT electron–phonon coupling with its ground state, Boltzmann resistivity and Eliashberg equations (12 atoms, 144 k-points, 18-point q-mesh, 3,888-point fine k- and q-mesh): 11 min on 60 vCPUs (Intel Xeon).", "Together these used 11 vCPU-hours and 3 s of an H100."]}}